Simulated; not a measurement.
{"formula": "Ge3Sb2O9", "space_group": "P6_3/m", "property": "core-level shift in X-ray photoemission", "of": {"line": "Ge 3d", "reference": "germanium, in space group 227"}, "method": {"name": "r²SCAN without spin–orbit coupling, with a core electron taken out of one atom in a supercell of 84 atoms, and the valence electrons relaxed (ΔSCF). Our own script subtracts the reference crystal's result", "program": "VASP 6.6.1, with our DFT code and pydefect 0.10.1 for a charged supercell's images", "known_error": "In our tests on 16 lines of oxides with a gap, 11 shifts were 0.4 to 1.5 eV above the measured ones, by 1.1 on average, and the others, which were Ti's and those of the narrow-gap Bi₂O₂Se, were up to 0.8 below them."}, "notes": ["The hole leaves the supercell charged. The screening part includes a correction of +0.54 eV for its periodic images, with the electrons' permittivity of 3.4 to 3.6 that our DFT code gives in r²SCAN.", "Where Ge is bonded to oxygen or fluorine, as here, its line is less sure than usual. In our tests on oxides, a second code's shifts differed from VASP's by 0.3 to 0.5 eV.", "Counted from the valence band's top, as the known error's measurements of such crystals are too, a shift tells as much of that top as of the atom's charge. Counted from the Fermi level, as most spectra are, the line would lie higher by up to that top's real distance from the conduction band. The top is r²SCAN's, whose error differs between kinds of state, so a small shift between two crystals with unlike tops may be the functional's.", "The reference is counted from its valence band's top, so the shift is higher than it would be from its Fermi level, by up to its gap. The reference's hole is corrected for its periodic images, and that is subtracted with it.", "A positive shift is a higher binding energy than the reference's. The initial-state part is from the level's depth in the ground state, and the screening part is positive where the hole is screened less well than in the reference. Satellites, vibrations and surfaces are left out.", "The level's depth is from the crystal's own cell, and the screening part from two runs of the supercell with the same settings, with the hole and without. There the hole's atom is a species of its own, and the others may have softer PAW files.", "The reference was calculated at its measured structure.", "The remaining notes are on the crystal's structure and ground state.", "The gap in r²SCAN+rVV10 is typically 20 to 30% too narrow, by our tests."], "structure": {"cell": {"a": 7.061, "c": 9.54}, "sites": [["Ge", "6h", 0.0815, 0.29, 0.25], ["Sb", "4f", "1/3", "2/3", 0.5184], ["O", "6h", 0.2649, 0.1917, 0.25], ["O", "12i", 0.0976, 0.433, 0.0985]], "relaxed_in": "r²SCAN+rVV10", "starting_structure": "a measured one from the Crystallography Open Database"}, "values": {"binding_energy_from_the_valence_band_top_eV": 29.5, "binding_energy_shift_eV": 0.14, "initial_state_part_eV": -0.98, "screening_part_eV": 1.13, "counted_from": "the valence band's top", "reference_counted_from": "the valence band's top"}, "ground_state": {"method": "r²SCAN+rVV10", "program": "our DFT code", "energy_above_hull_meV_per_atom": 54, "magnetic_order": "none"}, "run_times": {"this_property": ["Our DFT code, r²SCAN DFPT permittivity and Born charges with their ground state (28 atoms, 48 k-points, further k-points of its own for the field's response): 24 s on 16 vCPUs (AMD EPYC).", "pydefect, image-charge correction, 2 runs: 1 to 3 s each on 4 vCPUs (AMD EPYC).", "Our DFT code, r²SCAN DFPT permittivity and Born charges with their ground state (2 atoms, 9×9×9 k-mesh, further k-points of its own for the field's response): 6 s on 4 vCPUs (AMD EPYC).", "Its runs, timed or not, include those on its reference."]}}